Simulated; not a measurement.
{"formula": "C16H15N", "space_group": "P2_1", "property": "refractive index and optical absorption", "method": {"name": "r²SCAN+rVV10 by independent particles, moved to HSE06's gap, without excitons, local fields, phonons or spin–orbit coupling", "program": "dft", "known_error": "In our tests on three crystals of molecules or rare-gas atoms the refractive index was 6 to 9% too high, partly because their relaxed cells are denser than the measured ones."}, "notes": ["Local fields, which are strong in a molecule or a molecular ion, would lower the index most along its bonds, and can halve the birefringence.", "The onsets rest on HSE06's gap, which is too narrow in such crystals, and leave out excitons, which lower a real edge and so take back much of that error, or reverse it. In our two tests, that gap lay 0.3 and 0.4 eV above the measured edge of absorption.", "The remaining notes are on the crystal's structure and ground state.", "In a crystal of molecules, the gap in r²SCAN+rVV10 was typically 35 to 45% narrower than by G₀W₀ in our tests."], "values": {"refractive_index_at_long_wavelengths": 1.86, "electronic_permittivity": 3.46, "refractive_index_at_589_nm": 1.95, "refractive_index_at_589_nm_by_polarisation": {"along b": 1.63, "at 3° from a": 1.9, "nearly perpendicular to the ab plane": 2.28}, "birefringence_at_long_wavelengths": 0.517, "birefringence_at_589_nm": 0.654, "abbe_number": 11, "onset_of_direct_absorption_at_1_per_μm_eV": 3.42, "onset_above_band_gap_eV": 0.05, "onset_of_direct_absorption_at_10_per_μm_eV": 3.53, "direct_absorption_at_589_nm_per_μm": 0, "efficiency_of_an_ideal_solar_cell_0.5_μm_thick_by_direct_absorption_percent": 1.6}, "structure": {"cell": {"a": 6.469, "b": 7.337, "c": 12.339, "beta": 98.42}, "sites": [["C", "2a", -0.0049, 0, 0.3012], ["C", "2a", 0.0581, 0.5577, 0.5994], ["C", "2a", 0.084, 0.0289, 0.495], ["C", "2a", 0.0927, 0.0339, 0.8376], ["C", "2a", 0.1038, 0.0656, 0.9491], ["C", "2a", 0.1517, 0.5339, 0.8027], ["C", "2a", 0.1886, 0.9117, 0.2988], ["C", "2a", 0.2523, 0.0234, 0.6675], ["C", "2a", 0.27, 0.0525, 0.7852], ["C", "2a", 0.2803, 0.9432, 0.4938], ["C", "2a", 0.2918, 0.1184, 0.0109], ["C", "2a", 0.3304, 0.8814, 0.3931], ["C", "2a", 0.386, 0.9418, 0.6042], ["C", "2a", 0.4071, 0.3576, 0.3583], ["C", "2a", 0.459, 0.1031, 0.8486], ["C", "2a", 0.4691, 0.1369, 0.96], ["H", "2a", 0.0351, 0.6621, 0.3758], ["H", "2a", -0.0349, 0.0482, 0.9878], ["H", "2a", 0.0536, 0.4909, 0.2098], ["H", "2a", 0.1037, 0.6548, 0.8447], ["H", "2a", 0.1563, 0.4188, 0.859], ["H", "2a", 0.2065, 0.6245, 0.5959], ["H", "2a", 0.2267, 0.868, 0.22], ["H", "2a", 0.3103, 0.5588, 0.7856], ["H", "2a", 0.2782, 0.447, 0.3721], ["H", "2a", 0.3001, 0.1449, 0.0979], ["H", "2a", 0.3875, 0.3244, 0.2711], ["H", "2a", 0.385, 0.6812, -0.0072], ["H", "2a", 0.3877, 0.2321, 0.403], ["H", "2a", 0.4035, 0.6213, 0.1909], ["H", "2a", 0.4781, 0.8134, 0.3885], ["N", "2a", 0.0692, 0.0723, 0.6011]], "relaxed_in": "r²SCAN+rVV10", "starting_structure": "a measured one from the Crystallography Open Database"}, "ground_state": {"method": "r²SCAN+rVV10", "program": "dft", "energy_above_hull_meV_per_atom": 127, "magnetic_order": "none"}, "notes_on_the_results": {"notes": ["Every transition is moved up by 0.65 eV, which makes the least direct gap 3.38 eV, as in HSE06. That is also its band gap.", "The transition across r²SCAN+rVV10's least direct gap, at Γ, is weak: its Kane energy 2|p|²/m is 0.06 eV, as a mean over polarisations. The first transition at that point whose mean Kane energy is 1 eV or more lies 0.14 eV higher.", "Some polarisation reaches 1 per μm at 3.41 eV, and at 3.69 eV all of them do, a spread of 0.29 eV. The first polarisation lies along b and the last nearly perpendicular to the bc plane, 90° apart.", "Up to 10 eV, the mean ε₂, smoothed by 0.1 eV, has peaks of 5.7 at 3.8 eV, 4.0 at 4.4 eV, 4.3 at 5.9 eV and 1.2 at 8.5 eV.", "The remaining notes are on the crystal's structure and ground state.", "Its volume ends 7% smaller than in the measured structure from which it began. The calculation leaves out thermal and zero-point expansion."]}, "run_times": {"this_property": ["HSE06 single point with band energies (64 atoms, 16 k-points, bands at 4 k-points): 44 s on 32 vCPUs (Intel Xeon).", "r²SCAN+rVV10 single point with independent-particle optics (64 atoms, 36 k-points, 18-point k-mesh for the optics, 230 bands, k·p interpolation between the k-points): 28 s on 16 vCPUs (AMD EPYC).", "r²SCAN+rVV10 single point with independent-particle optics (64 atoms, 36 k-points, 1 k-point for the optics, 88 empty bands): 46 s on 16 vCPUs (Intel Xeon).", "Together these used 43 vCPU-minutes."]}}